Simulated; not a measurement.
{"formula": "Cu2InAlTe4", "space_group": "I-4", "property": "point defect", "of": {"defect": "In on Cu's site", "site": ["Cu", "2c", 0, 0.5, 0.25]}, "method": {"name": "HSE06 supercell at one k-point, with the atoms held where r²SCAN+rVV10 left them after a search in PBEsol, and corrected for its size", "program": "VASP 6.6.1, with our DFT code for the band gap and the permittivities, and pydefect 0.10.1 for the correction", "known_error": "This sort of defect wasn't checked systematically, but donors' levels deeper than 0.1 eV were 0.3 eV from measured ones on average, and anion vacancies' 0.5 eV."}, "notes": ["Charges from +2 to −2 were calculated, in a supercell of 48 atoms whose images lie 11.4 Å apart. There, at one mean-value k-point, away from Γ, VASP relaxed 20 defect structures with PBEsol, and then, with r²SCAN+rVV10, the best at each charge that the defect held. A relaxation stops, often at its first step in the second functional, once it is predicted to gain under 4 meV more in the first or 8 meV in the second, and that gain is counted. One that runs out of steps may have up to 50 meV left. The size correction (after Kumagai and Oba) uses a static permittivity of 11.6 to 11.9 by axis. Of two sites it is on the one that is lowest at a charge of +2, by 0.01 eV in PBEsol. Its other charges were started only there, and on another site its levels may differ.", "Only the nearest neighbours are listed, so longer bonds may be left out.", "The remaining notes are on the crystal's structure and ground state.", "r²SCAN+rVV10 puts Cu's and Ag's filled d levels too high, so such a compound's gap is typically 0.6 to 1.1 eV too narrow, and can close.", "With spin–orbit coupling a gap in r²SCAN+rVV10 is usually too narrow, so it needn't be nearer the real one than the gap without."], "caution": "Some of these results are doubtful; see the notes after them.", "values": {"host_band_gap_eV": 1.55, "stable_charges": [2, 0], "further_charges_may_be_stable": true, "transition_levels": [{"charges": "+2/0", "above_valence_band_eV": 0.89, "below_conduction_band_eV": 0.66}]}, "structure": {"cell": {"a": 6.106, "c": 12.182}, "sites": [["Cu", "2a", 0, 0, 0], ["Cu", "2c", 0, 0.5, 0.25], ["In", "2b", 0, 0, 0.5], ["Al", "2d", 0, 0.5, 0.75], ["Te", "8g", 0.2286, 0.2372, 0.1303]], "relaxed_in": "r²SCAN+rVV10", "starting_structure": "a calculated one, made by putting other elements into a structure from the Materials Project or the Crystallography Open Database and relaxing it with the learned potential PET-OMat"}, "ground_state": {"method": "r²SCAN+rVV10", "program": "our DFT code", "energy_above_hull_meV_per_atom": 2, "magnetic_order": "none"}, "notes_on_the_results": {"notes": ["VASP then ran HSE06 on six of the defect's structures and on the perfect cell, with the atoms held. Those are the states that were stable in r²SCAN or might become so, and the hybrid hasn't tested any other charge. The valence-band top is the perfect cell's highest level, moved by r²SCAN's step from its k-point to the true top, and the gap of 1.5 eV is HSE06's by our DFT code. These values leave out spin–orbit coupling, which narrows the ground state's gap by 0.18 eV.", "As the Fermi level rises through the gap, the defect's charge goes from +2 to 0. (+2/0) lies 0.89 eV above the valence-band top and 0.66 eV below the conduction-band bottom. It takes more than one electron at once, but there the charge +1 lies 0.08 eV higher, so near that a negative U isn't shown. No negative state was found to be stable in the gap (though the crossing (0/−2) lies only 0.05 eV inside the conduction band).", "Counting from the valence-band top, the study from r²SCAN+rVV10's energies, in the same gap, has (+2/0) at 0.86 eV; (0/−2) at 1.54 eV.", "At a charge of +2, it has 4 Te at 2.79 Å, where Cu had 4 Te at 2.58 Å. At a charge of 0, it has 4 Te at 2.88 to 3.46 Å, 1 Cu at 2.95 Å, 1 In at 3.07 Å and 1 Al at 3.11 Å, where Cu had 4 Te at 2.58 Å (of which 1 Te is now 4.20 Å away), and lies 1.8 Å off the site.", "At a charge of −2 at least one starting structure didn't settle, or rearranged the whole cell, and is left out."]}, "run_times": {"this_property": ["Our DFT code, r²SCAN single point, 2 runs (8 atoms): 8 s (4×4×4 k-mesh) and 15 s (200 k-points) on 4 vCPUs (AMD EPYC).", "Our DFT code, r²SCAN single point with band energies, 3 runs (8 atoms): from 12 s (4×4×4 k-mesh, bands at 23 k-points) to 22 s (4×4×4 k-mesh, bands at 62 k-points) on 4 vCPUs (AMD EPYC), summing to 46 s.", "Our DFT code, HSE06 single point with band energies (8 atoms, 75 k-points, bands at 2 k-points): 67 s on 16 vCPUs (AMD EPYC).", "Our DFT code, r²SCAN DFPT Γ-point phonons, permittivity and Born charges with their ground state (8 atoms, 5×5×5 k-mesh, 7×7×7 k-mesh for the density and further k-points of its own for the field's response): 89 s on 16 vCPUs (AMD EPYC).", "pydefect, finite-size charge corrections, 29 runs: 2 to 3 s each on 4 vCPUs, summing to 64 s.", "Its runs, timed or not, include those on the perfect crystal, and the semilocal search for the defect's structures."]}}